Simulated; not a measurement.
{"step": "SiH2I2* → SiHI2* + H*", "covered_by": "Si*, 3 in the cell, or 2.6 a nm²", "face": "NiSi(111)", "about": "Part of a network of reactions for the thermal atomic layer deposition of NiSi on itself. The slab was cut from the crystal at rev-vdW-DF2's lattice (a = 5.156, b = 3.364, c = 5.600 Å), and is 8.2 Å thick, with its lowest 57% of atoms held and Ni and Si outermost. In rev-vdW-DF2 it had the lowest surface energy, by only 1 to 3%, of 39 endings of 9 low-index faces that aren't polar, each in its smallest cell, at chemical potentials midway between those of the film's equilibria with its two neighbouring solids. In rev-vdW-DF2's tests of this slab with Cl, CO and an adatom, a finer k-mesh than the energies' moved an energy of adsorption by up to 0.01 eV (0.8%), a wider cell (where the site was the same) by 0.009 eV (0.7%), and more held layers by 0.03 eV (2.3%), where the percentages are of those energies' mean size.", "method": "Plane-wave PAW DFT in our DFT code. rev-vdW-DF2 made the structures and vibrations, from starts that learned potentials proposed, and r²SCAN+rVV10, optB88-vdW and RPBE are single points on those structures. optB88-vdW is close kin to rev-vdW-DF2, so their agreement shows little. RPBE has no dispersion, so it binds large fragments too weakly, to the slab and to each other. A star marks what is adsorbed. Energies are electronic, with no zero-point energy unless they say so. PET-MAD ran with D3 dispersion. The slab is Ni42Si48, with its lowest 51 atoms held, in a cell of 1.16 nm² by 25 Å, with a dipole correction. Its k-mesh is 2×2 shifted for structures and 3×3 shifted for energies, which are extrapolated from a Gaussian smearing of 0.2 eV. Each energy had a search for lower electronic states. rev-vdW-DF2's also tested for a magnet, and the other methods have spin only where it found one. In a bond or a structure the slab's atoms are marked (s) and the layer's (l), and z is from the slab's highest atom under the layer alone. Atoms count as bonded within 1.22 times the sum of their covalent radii plus 0.1 Å, and hollows of different stacking aren't told apart. Wavenumbers are with the slab held still, so by the reduced mass the stretch of a bond to one of its atoms is too low, by up to about half where that atom is much the lighter. The layer is held still too, so the stretch of a heavy atom's bond to one of its light atoms can be several times too low. The layer serves as the surface. Its atoms stay near their places in the lowest arrangement found in which all touch the slab, and none of the slab's moves by over about 1.8 Å. Each energy is taken against that layer alone. Whatever the equation names is added to the whole layer. Whether such a layer would form, or last at a process's temperature, isn't tested here. Each reactant and product is at its lowest found, in a cell of its own with the whole layer. But SiH2I2* was sought by landing the free molecule, so a lower form may lie behind a barrier. A path may pass through such a form, and the values still count from the given one.", "the_layer_alone_in_rev-vdW-DF2": {"copies_by_their_bonds": {"Si to 2 Ni and 3 Si": 3}}, "search": "The learned potential PET-MAD began 18 scans and 40 guesses with the bonds half made, and refined the lowest. DFT tried 3 of its lowest paths, and a lower one may exist. Moves between sites are taken to be faster than the step.", "known_errors": ["Against 15 barriers of small molecules on Ru, Rh, Ir and NiAl, derived from measurements (three are those of functionals that match molecular beams, one of them RPBE), the mean absolute error was 0.41 eV (46% of the mean size) in rev-vdW-DF2, 0.50 (55%) in r²SCAN+rVV10, 0.35 (39%) in optB88-vdW and 0.16 (18%) in RPBE. On average rev-vdW-DF2 put the 7 from the gas 0.56 eV (77%) too low, the 5 splittings on the surface 0.29 eV (31%) too low and the 3 recombinations 0.28 eV (22%) too high. In rev-vdW-DF2, 29 differences between them of over 0.2 eV (0.87 on average) were 58% off, and 86% had the right sign. So rev-vdW-DF2 missed our pass mark (0.2 eV and 25%, with differences under 50% off and 85% right in sign). RPBE met it. Trends between faces are barely tested. No measured case had a halogen, a precursor or a large ligand, or was on Mo or a silicide.", "That check is of clean faces. Among spectators only two values were checked, water's binding among O on Ru and CO's barrier to burning among O on Rh (with 0.44 of a layer, against the measured 0.5), and the mean absolute error was 0.18 eV (20% of the mean size) in rev-vdW-DF2, 0.33 (37%) in r²SCAN+rVV10, 0.18 (21%) in optB88-vdW and 0.27 (30%) in RPBE. These are too few for a pass.", "A lower arrangement may exist. A fragment that is no step's reactant has seldom had such a start.", "Of 161 random states and tops on covered faces, a search twice as long from another seed found one lower by over 0.1 eV for 29 (18%), by 1.12 eV at most, and only a higher one for 25. It found one for 1 of the 2 that had none.", "In 14 random cases with no spin in the narrower cells, VASP's r²SCAN+rVV10 gave the saddles' heights over their two ends within 0.008 eV of this program's on average (1.0% of their mean size), and 0.04 eV at worst."], "outcome": "The top is a saddle that was converged on DFT's forces, with a negative curvature along its mode. DFT relaxations from its two sides gave the structures before and after it. Those could stop at 0.05 eV/Å, so either may be a shelf and no true minimum. It's the highest point of a path of several stages, not all of which DFT followed. The reactants are still whole on both sides of this saddle, so it only changes how they're bound. A further search went on from there towards the products, and its top lies 0.16 eV lower in rev-vdW-DF2.", "top_above_the_reactants_eV": {"covered": {"rev-vdW-DF2": 0.34, "r²SCAN+rVV10": 0.39, "optB88-vdW": 0.43, "RPBE": 0.5, "range": "0.16 eV, 39% of their mean size (0.09 eV without RPBE)"}}, "top_above_the_free_molecule_eV": {"covered": {"rev-vdW-DF2": -0.27, "r²SCAN+rVV10": -0.21, "optB88-vdW": -0.29, "RPBE": 0.78, "range": "1.07 eV, 276% of their mean size (0.08 eV without RPBE)", "signs": "differ, but only by RPBE's"}}, "top_above_the_products_eV": {"covered": {"rev-vdW-DF2": 1.07, "r²SCAN+rVV10": 1.27, "optB88-vdW": 1.13, "RPBE": 1.38, "range": "0.31 eV, 26% of their mean size (0.20 eV without RPBE)"}}, "reaction_energy_eV": {"covered": {"rev-vdW-DF2": -0.73, "r²SCAN+rVV10": -0.88, "optB88-vdW": -0.7, "RPBE": -0.88, "range": "0.18 eV, 23% of their mean size (0.18 eV without RPBE)", "signs": "agree"}, "clean": {"rev-vdW-DF2": -1.38, "r²SCAN+rVV10": -1.54, "optB88-vdW": -1.3, "RPBE": -1.2}}, "rates": {"about": "By transition-state theory, at kT/h over the highest in free energy of the top and the two sides, with no tunnelling, diffusion or count of equivalent paths. Where two fragments meet, a constant is per site, and is to be multiplied by both coverages. The adsorbate's atoms vibrate harmonically on a rigid slab, with imaginary modes and those under 50 cm⁻¹ raised to that, which understates the entropy of what is loosely bound. They leave out the layer's own vibrations and the entropy of its arrangements.", "°C": [200, 300, 400], "forward": {"rev-vdW-DF2_zero_point_change_to_the_top_eV": -0.04, "rev-vdW-DF2_prefactor_over_the_top_at_300_°C_per_s": "7.3e+11", "log10_rate_constant_per_s": {"rev-vdW-DF2": [8.7, 9.2, 9.6], "r²SCAN+rVV10": [8.1, 8.8, 9.2], "optB88-vdW": [7.7, 8.4, 8.9], "RPBE": [7.0, 7.8, 8.4], "range": [1.7, 1.4, 1.2], "range_without_RPBE": [1.0, 0.8, 0.7]}}, "backward": {"rev-vdW-DF2_zero_point_change_to_the_top_eV": -0.02, "rev-vdW-DF2_prefactor_over_the_top_at_300_°C_per_s": "2.3e+12", "log10_rate_constant_per_s": {"rev-vdW-DF2": [1.3, 3.2, 4.5], "r²SCAN+rVV10": [-0.9, 1.4, 3.0], "optB88-vdW": [0.6, 2.7, 4.1], "RPBE": [-2.1, 0.4, 2.2], "range": [3.4, 2.8, 2.3], "range_without_RPBE": [2.2, 1.8, 1.5]}}, "from_the_gas": {"about": "Of an ideal gas that is trapped at every collision, and then either leaves or takes this step, on 15 sites a nm².", "collisions_per_site_and_s_at_10_Pa": [4800.0, 4400.0, 4000.0], "log10_chance_per_collision": {"rev-vdW-DF2": [-2.2, -2.6, -2.8], "r²SCAN+rVV10": [-2.8, -3.1, -3.2], "optB88-vdW": [-1.9, -2.4, -2.6], "RPBE": [-13.4, -11.8, -10.7], "range": [11.5, 9.4, 8.1], "range_without_RPBE": [0.9, 0.7, 0.6]}}}, "in_rev-vdW-DF2": {"apart": {"SiH2I2*": "no bond to the slab", "H*": "H to 1 Si", "SiHI2*": "Si to 1 Si"}, "along_the_path": {"before": {"eV_against_the_top_on_the_structures_mesh": -0.21, "parting_Si2–H3_Å": 1.49, "bonded": "no bond to the slab"}, "top": {"eV_against_the_top_on_the_structures_mesh": 0.0, "parting_Si2–H3_Å": 1.56, "bonded": "Si to 1 Ni; H to 1 Ni"}, "after": {"eV_against_the_top_on_the_structures_mesh": -0.21, "parting_Si2–H3_Å": 1.68, "bonded": "Si to 2 Ni and 1 Si; H to 1 Ni (×2)"}}, "at_the_top": {"bonds_to_the_slab_Å": {"Si2–Ni(s)": [2.78], "H3–Ni(s)": [1.75]}, "own_bonds_Å": {"I1–Si2": 2.48, "Si2–H3": 1.56, "Si2–H4": 1.54, "Si2–I5": 2.49}, "bader_charge_e": -0.08, "bader_charges_e": {"I1": -0.43, "Si2": 1.93, "H3": -0.58, "H4": -0.57, "I5": -0.43}, "work_function_eV": {"the_layer_alone": 4.85, "with_it": 4.81}, "wavenumbers_cm-1": "40i 15 21 24 54 60 179 248 362 602 626 802 1000 1619 1737"}}, "notes": ["SiH2I2* is bound differently on the clean face (I to 1 Si), so the two faces' values are of unlike states.", "SiH2I2* is taken as it lands from the gas, with no full bond from its Si to the slab. A form with one may be much lower, and may be the one in which it lands on another face.", "The clean face's top is no saddle.", "The two faces' tops are bound in unlike ways, so their difference includes a change of path.", "Where a top lies below the reactants or the products, the barrier is only the rise to the higher of those.", "In RPBE the reactant lies above the free molecule at this structure, so barriers and rates from that state mean little there."], "doubts": ["Some of these results are doubtful; see the notes after them."], "notes_on_the_results": {"doubts": ["In rev-vdW-DF2 1 of 3 starts of SiH2I2* on the clean face didn't stay as they were. The lowest of those became SiH2I* + I*, 1.44 eV below the given state, which may be short-lived.", "In rev-vdW-DF2 1 of 5 starts of SiHI2* on the clean face didn't stay as they were. The lowest of those became SiI2* + H*, 0.13 eV below the given state, which may be short-lived."]}, "run_times": ["a search for a fragment's layers with the learned potential PET-MAD (111 atoms): 1,681 s on 16 vCPUs (AMD EPYC).", "anneals by molecular dynamics, and relaxations with a learned potential, and not DFT (93 atoms): 109 s on one shared H100.", "relaxations with a learned potential, and not DFT (93 atoms): 1 s on one shared H100.", "rev-vdW-DF2 relaxation of a slab in our DFT code, 2 runs (93 atoms): 56 to 58 s each on 16 vCPUs (AMD EPYC).", "rev-vdW-DF2 single point on a slab in our DFT code, with a search for lower electronic states, 3 runs (93 to 98 atoms): 19 to 485 s each on 16 vCPUs (AMD EPYC).", "a search for a fragment's poses with the learned potential PET-MAD (98 atoms): 536 s on 16 vCPUs (Intel Xeon).", "a search for a step's saddles with the learned potential PET-MAD, 2 runs (98 atoms): 955 to 1,939 s each on 16 vCPUs (AMD EPYC).", "rev-vdW-DF2 search for a saddle and its ends in our DFT code, with the learned potential PET-MAD choosing the steps, 2 runs (98 atoms): 813 to 903 s each on 16 vCPUs (AMD EPYC, Intel Xeon).", "r²SCAN+rVV10 single point on a slab in our DFT code, with a search for lower electronic states, 2 runs (93 to 98 atoms): 116 to 171 s each on 16 vCPUs (AMD EPYC).", "optB88-vdW single point on a slab in our DFT code, with a search for lower electronic states, 2 runs (93 to 98 atoms): 39 to 168 s each on 16 vCPUs (AMD EPYC, Intel Xeon).", "RPBE single point on a slab in our DFT code, with a search for lower electronic states, 2 runs (93 to 98 atoms): 47 to 90 s each on 16 vCPUs (AMD EPYC, Intel Xeon).", "rev-vdW-DF2 force constants of an adsorbate by finite differences in our DFT code (98 atoms): 1,597 s on 16 vCPUs (Intel Xeon)."]}